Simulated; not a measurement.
{"formula": "TiO2", "space_group": "I4_1/amd", "property": "the optical frequencies, with the atoms that move in each", "method": {"name": "lattice dynamics at Γ, starting from the crystal as relaxed in vdW-DF-cx", "program": "VASP 6.6.1", "run_in": "vdW-DF-cx", "as_run": ["VASP calculated the vibrations at Γ from displacements in vdW-DF-cx, for the relaxed crystal."], "in_general": "The harmonic frequencies at the zone centre of the primitive cell are calculated in the ground state's own method and magnetic order, for a metal or an insulator. They leave out the longitudinal shift, anharmonicity and the rest of the zone, so they can't show that a crystal is stable. Against 15 or more crystals' measurements, r²SCAN's and HSE06's highest frequency was typically 2 or 3% off, more if soft. Our DFT code gives the force constants, or VASP the forces on displaced atoms, from which our own scripts take them. The scripts impose the crystal's symmetry and the acoustic sum rule, and find the modes."}, "notes": ["VASP calculated the vibrations at Γ from displacements in vdW-DF-cx, for the relaxed crystal."], "values": {"lowest_optical_vibration_at_Γ_in_cm⁻¹": 129, "highest_vibration_at_Γ_without_the_longitudinal_shift_in_cm⁻¹": 614}, "structure": {"origin_choice": 2, "cell": {"a": 3.788, "c": 9.5}, "sites": [["Ti", "4a", 0, 0.75, 0.125], ["O", "8e", 0, 0.25, 0.0838]], "relaxed_in": "vdW-DF-cx", "starting_structure": "a measured one from the Crystallography Open Database"}, "notes_on_the_results": {"notes": ["Optical vibrations at Γ in cm⁻¹, each with the element that has the largest share of its kinetic energy: 129 (×2, 98% Ti), 174 (×2, 98% O), 221 (×2, 62% O), 326 (60% O), 373 (100% Ti), 420 (×2, 98% O), 491 (100% O), 510 (100% O), 535 (100% O), 614 (×2, 100% O). In a polar crystal these are the transverse frequencies.", "Each element's frequency in cm⁻¹, if one of its atoms moved in every primitive cell, all in step, with the other atoms held, as a root mean square over sites and directions: Ti 209 and O 415. That leaves out the forces between an atom and its own copies, the nearest 3.8 Å away, so an atom that moved alone could be far faster. The root mean square of all the frequencies at Γ, with the three acoustic ones as zero, is 360 cm⁻¹."]}, "run_times": {"this_calculation": ["VASP, vdW-DF-cx forces in one displaced cell for Γ phonons, 5 runs (6 atoms, 200 k-points): 54 to 97 s each on 16 vCPUs, summing to 6.1 min."]}}